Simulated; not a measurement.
{"formula": "SnBr2", "space_group": "Pnma", "property": "barrier to an ion's migration", "of": {"ion": "Br", "charge": -1, "mechanism": "vacancy", "path": "the easiest"}, "method": {"name": "r²SCAN+rVV10 in a supercell, on paths from nudged elastic bands in the learned potential PET-MAD", "program": "The DFT code, with UPET 0.3.1 and ASE 3.30 for the paths", "known_error": "For halide vacancies in seven simple salts in our tests, plain r²SCAN missed measured barriers by about 0.15 eV on average, and made the fluorides' too low."}, "notes": ["The barrier is the least energy, above the lowest form of one isolated vacancy, at which the hops that were found join into an endless path. The energy to make the vacancy, its binding to other defects, and zero-point motion are left out.", "The supercell has 48 atoms and repeats every 12.0 Å, with the crystal's lattice held. The vacancy is made by removing Br⁻, against a uniform background charge, so no polaron goes with it.", "The potential's own figures, the neighbours at the saddle and the size corrections come from structures that the learned potential PET-MAD relaxed and DFT didn't. The potential was trained on r²SCAN, and has no notion of charge.", "Each energy has its own size correction, for the strain between the defect and its periodic copies, which the potential finds in a cell of 288 atoms.", "The limiting hop is that of DFT's path, and needn't be the one that sets the potential's own barrier.", "An element's sites are numbered in the order in which the structure lists them.", "The search follows a limited number of forms and hops, and can miss a lower path.", "Fixed settings of the search for hops, unless a run says otherwise: BFGS relaxes the defect's forms to 0.015 eV/Å or for 150 steps, whichever comes first. Each hop is first relaxed halfway along, in up to 5 of the roomiest ways past the atoms in between. Only hops that may bear on a barrier, and a few more, get a band, by one of those ways. Another way gets one only if its middle lies below that band's top, so a lower way can be missed. A band starts with 5 to 9 images between its ends, and has springs of 1 eV/Å² and the improved tangent. FIRE moves it to 0.3 eV/Å or for 25 steps, and then, with its top image climbing and looser limits for the others, to 0.04 eV/Å or for 80 steps. A band that passes a resting place is split there. A top image that hasn't settled is then moved on its own, by BFGS. A hop is given up if its ends relax to other places, if over 0.12 eV/Å is left on its top image, or if an atom jumps over 2.2 Å between images. In a larger cell BFGS relaxes each form and saddle to 0.01 eV/Å or for 110 steps, with a saddle kept from moving along its unstable mode, or along its band if none is found. It counts as lost there if its fastest atom's distance to one of its 4 nearest neighbours changes by over 0.3 Å. Any band still running 120 minutes into the search is stopped, and so is any relaxation at 180 minutes.", "Fixed settings of the denser bands in PET-MAD: up to 12 hops that still have no saddle, and may decide the easiest path or the barrier that was asked for, get such bands from two starts, and keep the lower. Those have 7 to 35 images between their ends, whatever number the run has set, and springs of 5 eV/Å². FIRE moves them whole for up to 250 steps, and only then do their top images climb, by BFGS. They are given up 220 minutes into the search, and in this potential the search's other two limits on time are 180 minutes longer than usual.", "Fixed settings of DFT's correction of a hop: it takes up to 10 quasi-Newton steps, which start from the potential's force constants and move no atom over 0.2 Å. They end once the next is predicted to change the energy by under 0.02 eV, or 0.06 after the last that is allowed, and that change is added. A saddle whose first forces reach 0.15 eV/Å (rms) is also tested by a step off it, if any step is left.", "The values leave out spin–orbit coupling.", "The remaining notes are on the crystal's structure and ground state.", "The gap of a halide in r²SCAN+rVV10 is typically 25 to 35% too narrow, by our tests."], "caution": "Some of these results are doubtful; see the notes after them.", "values": {"barrier_eV": 0.32, "path_crosses_the_crystal": "along b", "hops_calculated_in_DFT": [{"between": "Br2 and Br2", "length_Å": 3.7, "saddle_above_the_lowest_form_eV": 0.32}, {"between": "Br2 and Br1", "length_Å": 3.74, "saddle_above_the_lowest_form_eV": 0.35}], "energy_above_the_lowest_form_eV": {"Br2": 0.0, "Br1": 0.11}, "neighbours_of_the_moving_ion": {"at_the_limiting_saddle": "2 Sn at 2.81 Å and 4 Br at 3.57 to 3.64 Å", "nearest_other_atom_there": "Sn at 3.60 Å", "nearest_Sn_there_had_they_not_moved": "2.31 Å", "nearest_Sn_when_it_is_on_its_lattice_site": "3 at 2.78 to 3.13 Å"}, "size_correction_in_the_barrier_eV": -0.04, "by_the_learned_potential_alone": {"barrier_eV": 0.34, "energies_along_the_limiting_hop_without_size_correction_eV": [0.0, 0.07, 0.21, 0.34, 0.39, 0.35, 0.22, 0.07, 0.0], "limiting_hop_bows_by_Å": 0.0}}, "structure": {"cell": {"a": 8.574, "b": 4.181, "c": 10.433}, "sites": [["Sn", "4c", 0.1246, 0.25, 0.1684], ["Br", "4c", 0.0118, 0.25, 0.6799], ["Br", "4c", 0.3334, 0.25, 0.4483]], "relaxed_in": "r²SCAN+rVV10", "starting_structure": "a calculated one from the Materials Project"}, "ground_state": {"method": "r²SCAN+rVV10", "program": "dft", "energy_above_hull_meV_per_atom": 0, "magnetic_order": "none"}, "notes_on_the_results": {"notes": ["As the potential relaxes it, without DFT, the vacancy is lowest at Br2. It is 0.09 eV higher at Br1.", "For the lowest vacancy, the limiting saddle, the other form and the other saddle, DFT's energy is that of a structure which the potential relaxed and DFT didn't, since DFT's forces on it were already small.", "On the potential's vacancy and saddle, r²SCAN+rVV10 found forces of 0.04 eV/Å (rms), for which the change from relaxing, under 0.02 eV, was only estimated.", "Of 9 candidate hops, the potential has a finished band for each. With no correction for the cell's size, it has the limiting hop's top at 0.39 eV. The lowest hops that this calculation left to the potential are one from Br2 to Br1, of 3.67 Å in the ac plane, with its top at 0.35 eV; one from Br2 to Br1, of 3.86 Å, at 0.60 eV; one from Br1 to Br1, of 4.18 Å along b, at 0.81 eV.", "Joining hops into one network in all three directions takes 0.41 eV, by a calculation that rests partly on structures which only the potential relaxed.", "To the potential this lattice is squeezed, with a mean pressure of 0.7 GPa, which can shift its own values.", "In the supercell the potential has 0.34 eV for the saddle that limits its own easiest path, and on the same structures, with no atom moved, a second potential, PET-OMat, has 0.33 eV."]}, "run_times": {"this_property": ["The learned potential PET-MAD, relaxations and nudged elastic bands for a vacancy's hops, then single points of the smaller cell in PET-OMat (47 atoms, at least 9 paths, minima and saddles relaxed again with 287 atoms): 3.5 min on 16 vCPUs (AMD EPYC).", "The learned potential PET-MAD, finite-difference Hessian to precondition DFT's steps, 4 runs (47 atoms): 21 to 31 s each on 4 vCPUs (AMD EPYC), summing to 1.8 min.", "r²SCAN+rVV10 single point, 4 runs (47 atoms, 1 k-point, charged cell): 16 to 24 s each on 4 vCPUs (AMD EPYC), summing to 80 s.", "Together these used 68 vCPU-minutes."]}}